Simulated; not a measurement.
{"material": "amorphous SiO₂/largely crystalline HfO₂ with an oxide layer of 75% Th and 25% Sr", "family": "dipole layers between amorphous silica and largely crystalline hafnia", "design": {"dopant": "Sr", "codopant": "Th", "share": 75}, "added_cations_1e14_per_cm2": {"Sr": 1.81, "Th": 5.44}, "method": "Learned potentials made this structure. NEP89 quenched the two films, and PET-MAD relaxed them, and then, with every mass set to 25 u, melted the middle of the stack at 5000 K, held it at 3200 K for 4.5 ps, cooled it to 1400 K in 9 ps and then to 100 K, and relaxed it. r²SCAN at 500 eV (PAW, Γ point, dipole correction) then relaxed it for up to 12 steps, towards 0.12 eV/Å. Atoms tagged 0 stayed where the potentials put them, and those tagged 2 moved as one body. The undoped stacks' and crystalline oxides' values were calculated beforehand in the DFT code, with the same PAW files. A threshold shift is the vacuum step of a blank, which is the same stack with a layer of HfO₂, less this stack's.", "check_against_measurements": "This method missed its check: for six elements, differences between mean shifts were 0.32 V off, where 0.25 was allowed and predicting no change gives 0.44. That supports a large change's direction, and not its size. The other quantities are unchecked. Measured with Sr alone, in other stacks: the most negative of five caps of unknown dose (Kirsch et al., Applied Physics Letters, 2008), whose shifts were 0.25 to 0.6 V in size (Sivasubramani et al., VLSI Symposium 2007). No measured shift was compared for Th.", "limits": "There is no silicon channel, gate metal or fixed charge, and the layer was put at the interface by hand. The potentials have no explicit long-range electrostatics. PET-MAD's energies favour large dipoles more than r²SCAN's do, so it probably exaggerates differences between layers. The slab's free faces can set its gap. The melt's height is fixed by an assumed volume for each oxide, which the added thickness mostly repeats.", "note": "This is one small glass. Its step scatters from glass to glass by 0.6 to 1.2 V, depending on the layer, so only the mean of many is a prediction. A state's shares are as the DFT code divides it among the atoms, and another division would give other shares.", "zero_of_the_shifts": "The blank only adds HfO₂ to HfO₂, which should shift nothing, yet its vacuum step lies 0.26 ± 0.05 V from that of the stack with no layer, for an unknown cause. So the zero of these shifts is unsure by about that much, and those from the blank were mostly more negative than the measured ones.", "threshold_shift_of_all_cells_V": {"mean": -0.555, "standard_error": 0.072, "cells": 128, "mean_from_the_stack_with_no_layer": -0.291}, "r2SCAN": {"vacuum_step_hafnia_less_silica_eV": -1.421, "slab_gap_eV": 4.396, "highest_filled_state_shares": {"O": 0.96, "Si": 0.0, "Hf": 0.04, "Sr": 0.0, "Th": 0.0}, "lowest_empty_state_shares": {"O": 0.38, "Si": 0.0, "Hf": 0.62, "Sr": 0.0, "Th": 0.0}, "threshold_shift_V": -0.224, "largest_force_left_eV_per_angstrom": 0.184, "dopants": {"Sr": {"effective_coordination_number": 5.85, "oxygen_bond_angstrom": 2.525, "share_of_its_oxygens_on_Si": 0.08, "share_of_its_oxygens_on_Hf": 0.92}, "Th": {"effective_coordination_number": 5.87, "oxygen_bond_angstrom": 2.341, "share_of_its_oxygens_on_Si": 0.5, "share_of_its_oxygens_on_Hf": 0.68}}, "Si_O_Si_bridges": 39, "oxygens_on_one_Si": 18, "O_O_bonds": 0}, "structure_from_the_learned_potentials": {"cell_angstrom": [10.5, 10.5, 30.0], "elements": "O O O O O O Si Si Si O O O Si O Si Si Si Si O O O O O Si O O O Si O O Si O O O Si O O O Si O O Si O O O O O Si Si O Si O O O O O Si O O Si O Si O Si Si Si O O Si O O O O Hf Hf O Hf Hf O O Hf O O O Hf O O O O O O O Hf O Hf O O O O O Hf Hf O O O Hf Hf Hf O Hf O Hf O O O Hf O Hf O O O O O Hf O O O O O Hf O O Hf O Hf O O O Hf O O Hf Hf O Sr Sr Th O O Th Th Th O O O Th O O O O Th O O O O O", "tags": "1100110000001101000110000111010110110110110000010000101110000101010101111222211212222121212221212122212221121111211212122121111222121111111122121111111111111111111111", "positions_angstrom": [[0.804, 5.478, 16.072], [3.292, 5.621, 10.803], [2.245, 6.961, 6.112], [9.739, 0.756, 5.326], [2.154, 1.178, 11.375], [10.247, 0.611, 13.65], [4.377, 3.445, 6.894], [8.325, 4.834, 6.674], [2.793, 5.748, 7.041], [3.972, 4.904, 6.262], [1.731, 2.239, 8.964], [9.006, 8.667, 5.654], [7.342, 9.618, 15.315], [2.242, 3.154, 12.913], [6.05, 4.673, 8.902], [8.738, 0.335, 13.07], [5.438, 9.182, 6.73], [8.047, 7.608, 6.451], [8.058, 1.578, 7.097], [3.552, 0.438, 9.306], [4.203, 8.025, 10.497], [2.16, 9.079, 7.863], [0.265, 2.458, 6.902], [9.608, 6.411, 8.685], [4.755, 3.789, 8.454], [6.781, 3.876, 10.088], [4.43, 9.162, 12.853], [3.063, 1.728, 12.654], [3.973, 8.956, 6.055], [8.742, 4.214, 12.061], [6.451, 1.424, 6.974], [5.656, 10.227, 10.738], [0.171, 4.171, 18.078], [10.213, 9.863, 7.533], [9.472, 5.638, 11.81], [0.424, 5.197, 12.421], [1.187, 9.284, 5.456], [5.615, 6.099, 9.499], [9.996, 5.328, 17.059], [9.506, 5.06, 7.787], [9.494, 6.085, 10.252], [7.793, 8.074, 12.816], [5.422, 9.258, 8.373], [1.712, 4.614, 7.513], [3.032, 2.526, 6.78], [6.487, 8.022, 6.324], [5.645, 2.652, 6.262], [4.084, 6.567, 9.783], [9.346, 2.083, 6.236], [3.34, 6.514, 8.353], [2.411, 8.58, 6.327], [6.914, 4.845, 7.521], [8.647, 9.388, 12.363], [8.411, 7.38, 8.06], [0.966, 10.065, 9.717], [8.456, 1.661, 12.191], [2.058, 0.829, 9.786], [0.404, 7.352, 8.456], [8.251, 6.157, 5.737], [1.647, 2.975, 7.535], [6.047, 0.08, 6.171], [5.195, 8.84, 11.498], [5.942, 1.275, 8.507], [7.937, 3.562, 15.502], [10.173, 9.781, 5.912], [5.115, 0.084, 9.248], [8.738, 3.546, 5.753], [7.33, 8.242, 14.38], [0.667, 8.96, 8.477], [7.07, 4.122, 14.229], [2.797, 0.703, 13.889], [6.516, 7.95, 11.841], [4.02, 2.7, 16.221], [1.993, 4.463, 23.142], [8.99, 4.456, 23.148], [0.241, 0.321, 22.85], [0.246, 7.046, 24.243], [7.252, 4.502, 20.526], [5.484, 9.509, 20.98], [7.244, 5.572, 22.863], [2.259, 3.911, 16.677], [7.244, 0.323, 22.857], [5.495, 5.902, 24.674], [0.225, 3.043, 22.659], [3.742, 1.793, 24.243], [3.659, 8.104, 15.551], [1.991, 0.653, 24.66], [3.691, 8.559, 18.12], [5.49, 3.091, 24.627], [2.49, 7.122, 20.448], [2.001, 8.346, 24.606], [3.76, 8.295, 22.655], [0.237, 1.794, 24.242], [3.191, 4.957, 15.226], [3.751, 7.048, 24.242], [1.872, 1.189, 17.488], [8.997, 8.343, 24.62], [5.962, 9.75, 16.109], [1.997, 5.906, 24.666], [1.985, 3.093, 24.609], [5.496, 9.708, 23.138], [9.16, 8.809, 18.165], [8.993, 0.648, 24.668], [3.746, 0.323, 22.848], [5.501, 8.344, 24.618], [5.633, 3.204, 17.822], [5.046, 4.068, 15.049], [5.496, 4.457, 23.151], [1.803, 9.577, 21.0], [3.646, 5.476, 19.926], [2.178, 4.463, 20.963], [6.957, 8.085, 20.41], [5.488, 0.648, 24.666], [3.263, 0.124, 19.332], [7.206, 3.48, 18.928], [7.24, 1.794, 24.25], [5.34, 1.314, 18.335], [8.992, 9.707, 23.141], [5.047, 7.107, 19.904], [8.999, 5.901, 24.672], [3.75, 3.044, 22.662], [1.138, 2.817, 15.419], [3.748, 5.57, 22.858], [2.85, 9.121, 14.061], [1.459, 9.508, 15.75], [5.289, 4.461, 21.002], [9.095, 4.073, 21.084], [8.984, 3.091, 24.626], [7.238, 3.041, 22.665], [1.994, 9.712, 23.135], [9.073, 8.711, 20.371], [0.242, 5.569, 22.857], [1.219, 0.36, 19.298], [1.067, 2.095, 20.076], [0.525, 7.759, 20.611], [3.917, 3.718, 18.794], [4.63, 2.032, 12.4], [7.205, 8.657, 18.525], [3.712, 8.757, 20.22], [0.079, 6.018, 20.022], [0.24, 8.294, 22.657], [7.248, 7.048, 24.249], [0.366, 4.019, 20.167], [7.25, 8.292, 22.66], [4.057, 2.003, 20.574], [5.64, 7.377, 17.075], [1.924, 7.484, 16.944], [6.748, 2.688, 16.169], [5.584, 5.025, 16.654], [10.465, 2.931, 13.142], [0.127, 0.828, 16.038], [2.726, 5.558, 12.896], [7.621, 0.337, 14.267], [4.88, 4.678, 13.118], [9.148, 2.645, 14.975], [4.024, 0.222, 17.092], [8.746, 6.793, 12.664], [8.624, 4.74, 16.404], [9.942, 0.232, 18.204], [2.774, 5.735, 18.018], [6.566, 3.172, 12.085], [8.689, 9.524, 16.254], [7.582, 6.289, 19.982], [1.963, 7.602, 13.267], [9.714, 6.9, 17.462], [0.774, 8.642, 18.738]]}, "structure_after_r2SCAN": {"cell_angstrom": [10.5, 10.5, 30.0], "elements": "O O O O O O Si Si Si O O O Si O Si Si Si Si O O O O O Si O O O Si O O Si O O O Si O O O Si O O Si O O O O O Si Si O Si O O O O O Si O O Si O Si O Si Si Si O O Si O O O O Hf Hf O Hf Hf O O Hf O O O Hf O O O O O O O Hf O Hf O O O O O Hf Hf O O O Hf Hf Hf O Hf O Hf O O O Hf O Hf O O O O O Hf O O O O O Hf O O Hf O Hf O O O Hf O O Hf Hf O Sr Sr Th O O Th Th Th O O O Th O O O O Th O O O O O", "tags": "1100110000001101000110000111010110110110110000010000101110000101010101111222211212222121212221212122212221121111211212122121111222121111111122121111111111111111111111", "positions_angstrom": [[0.288, 5.417, 16.023], [3.285, 5.468, 10.754], [2.245, 6.961, 6.112], [9.739, 0.756, 5.326], [2.403, 1.155, 11.335], [9.86, 0.839, 13.609], [4.377, 3.445, 6.894], [8.325, 4.834, 6.674], [2.793, 5.748, 7.041], [3.972, 4.904, 6.262], [1.731, 2.239, 8.964], [9.006, 8.667, 5.654], [6.966, 9.561, 15.305], [1.765, 3.093, 12.888], [6.05, 4.673, 8.902], [8.314, 0.562, 13.119], [5.438, 9.182, 6.73], [8.047, 7.608, 6.451], [8.058, 1.578, 7.097], [3.517, 0.453, 9.119], [4.024, 7.976, 10.508], [2.16, 9.079, 7.863], [0.265, 2.458, 6.902], [9.608, 6.411, 8.685], [4.755, 3.789, 8.454], [6.806, 3.856, 10.04], [4.176, 9.196, 12.865], [2.765, 1.765, 12.822], [3.973, 8.956, 6.055], [8.372, 4.542, 12.26], [6.451, 1.424, 6.974], [5.422, 10.258, 10.763], [-0.275, 4.155, 18.108], [10.213, 9.863, 7.533], [9.281, 5.809, 11.838], [0.18, 5.298, 12.503], [1.187, 9.284, 5.456], [5.59, 6.084, 9.537], [9.524, 5.272, 17.082], [9.506, 5.06, 7.787], [9.44, 6.073, 10.245], [7.563, 8.251, 12.725], [5.422, 9.258, 8.373], [1.712, 4.614, 7.513], [3.032, 2.526, 6.78], [6.487, 8.022, 6.324], [5.645, 2.652, 6.262], [4.039, 6.515, 9.797], [9.346, 2.083, 6.236], [3.34, 6.514, 8.353], [2.411, 8.58, 6.327], [6.914, 4.845, 7.521], [8.212, 9.684, 12.292], [8.411, 7.38, 8.06], [0.984, 10.072, 9.724], [7.933, 1.938, 12.39], [2.093, 0.832, 9.772], [0.404, 7.352, 8.456], [8.251, 6.157, 5.737], [1.647, 2.975, 7.535], [6.047, 0.08, 6.171], [4.95, 8.864, 11.513], [5.942, 1.275, 8.507], [7.454, 3.421, 15.689], [10.173, 9.781, 5.912], [5.069, 0.092, 9.215], [8.738, 3.546, 5.753], [7.059, 8.283, 14.277], [0.667, 8.96, 8.477], [6.686, 3.938, 14.344], [2.38, 0.649, 13.938], [6.284, 7.965, 11.792], [3.537, 2.568, 16.296], [1.468, 4.323, 23.164], [8.465, 4.317, 23.17], [-0.284, 0.182, 22.872], [-0.279, 6.906, 24.265], [6.722, 4.373, 20.565], [4.97, 9.346, 21.014], [6.719, 5.432, 22.885], [1.896, 3.936, 16.706], [6.719, 0.183, 22.879], [4.97, 5.763, 24.696], [-0.3, 2.903, 22.681], [3.217, 1.654, 24.265], [3.146, 7.97, 15.432], [1.466, 0.514, 24.682], [3.191, 8.537, 18.071], [4.964, 2.951, 24.65], [1.96, 7.026, 20.449], [1.476, 8.206, 24.628], [3.235, 8.156, 22.677], [-0.288, 1.655, 24.264], [2.72, 4.765, 15.08], [3.226, 6.908, 24.265], [1.441, 0.658, 17.411], [8.472, 8.204, 24.642], [5.56, 9.628, 16.07], [1.472, 5.767, 24.688], [1.459, 2.953, 24.631], [4.971, 9.568, 23.161], [8.645, 8.732, 18.202], [8.468, 0.508, 24.69], [3.22, 0.183, 22.87], [4.976, 8.205, 24.64], [5.082, 3.232, 17.847], [4.579, 3.827, 14.93], [4.97, 4.318, 23.173], [1.281, 9.454, 21.016], [3.099, 5.433, 19.875], [1.671, 4.334, 20.953], [6.459, 7.999, 20.425], [4.962, 0.508, 24.688], [2.824, 0.037, 19.428], [6.703, 3.698, 18.808], [6.715, 1.654, 24.272], [4.868, 1.38, 18.526], [8.467, 9.568, 23.163], [4.514, 6.987, 19.837], [8.474, 5.761, 24.694], [3.225, 2.904, 22.684], [0.734, 2.709, 15.57], [3.223, 5.43, 22.88], [2.465, 9.078, 13.942], [0.817, 9.242, 15.428], [4.72, 4.328, 20.941], [8.565, 3.881, 21.085], [8.458, 2.952, 24.648], [6.713, 2.901, 22.687], [1.469, 9.572, 23.157], [8.549, 8.64, 20.402], [-0.283, 5.429, 22.879], [0.748, 0.188, 19.286], [0.634, 1.994, 19.954], [-0.01, 7.65, 20.632], [3.21, 3.688, 18.647], [4.298, 2.319, 13.087], [6.695, 8.475, 18.512], [3.212, 8.663, 20.217], [-0.459, 5.891, 20.131], [-0.285, 8.154, 22.679], [6.723, 6.908, 24.272], [-0.16, 3.897, 20.174], [6.725, 8.153, 22.682], [3.268, 2.082, 20.527], [5.065, 7.233, 17.01], [1.391, 7.512, 16.848], [6.232, 2.551, 16.292], [5.018, 4.879, 16.548], [10.078, 3.201, 13.533], [-0.328, 0.641, 16.007], [2.498, 5.598, 12.798], [7.326, 0.374, 14.411], [4.658, 4.933, 13.201], [8.72, 2.523, 15.3], [3.711, 0.19, 17.195], [8.703, 7.138, 12.535], [8.119, 4.704, 16.469], [9.447, 0.143, 18.224], [2.322, 5.8, 17.916], [6.267, 3.506, 12.103], [8.261, 9.4, 16.297], [7.088, 6.196, 20.232], [1.745, 7.659, 12.874], [9.26, 6.833, 17.509], [0.259, 8.543, 18.763]]}, "run_times": ["melt and quench of 2 cells with the learned potential PET-MAD, 64 runs (166 atoms): 2,112 to 5,669 s each on 4 vCPUs (AMD EPYC, Intel Xeon).", "r²SCAN relaxation, 128 runs (166 atoms): 172 to 1,540 s each on 16 vCPUs (AMD EPYC, Intel Xeon).", "HSE06 single point, 4 runs (166 atoms): 456 to 964 s each on 16 vCPUs (AMD EPYC, Intel Xeon)."]}